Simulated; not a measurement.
{"formula": "Ti5MoPt2", "space_group": "I4/mmm", "property": "magnetic ground state among collinear orders", "method": {"name": "r²SCAN", "program": "dft", "known_error": "On metals with no moment on V to Ni or in an f shell in our tests, it told rightly whether a magnet has a net moment or is an antiferromagnet in 4 of 7, gave moments to 7 of 18 that have no magnetic order, and made weak magnets' moments several times too large. Its competing phases and elements may have used any of our builds. Put on one zero, their energies agreed within 0.13 meV per atom in nine of ten, but about one magnetic run in fifty ended in another state."}, "notes": ["The moments are spins alone, and a site's is that within a sphere whose radius is about 0.4 of its atom's shortest bond.", "A label such as Ti1 counts that element's sites, in the structure's order.", "The values with spin–orbit coupling rest on a further run, with no atom moved and the spins started along c. All the others leave it out.", "r²SCAN can give a metal moments that are too large, or that the real one lacks, and can choose the wrong order."], "caution": "Some of these results are doubtful; see the notes after them.", "structure": {"cell": {"a": 4.515, "c": 12.471}, "sites": [["Ti", "2a", 0, 0, 0], ["Ti", "8g", 0, 0.5, 0.1244], ["Mo", "2b", 0, 0, 0.5], ["Pt", "4e", 0, 0, 0.2459]], "relaxed_in": "r²SCAN", "starting_structure": "a calculated one from the Alexandria database"}, "values": {"magnetic_order": "antiferromagnetic", "kind_of_order_is_decided_in_this_method": true, "net_moment_μB_per_formula_unit": 0.0, "site_moments_μB": {"Ti1": [1.01, -1.01], "Ti2": [0.19, -0.19, 0.01, -0.01]}, "with_spin_orbit": {"sizes_of_spin_moments_μB": {"Ti": {"from": 0.01, "to": 1.0}}}, "without_it_on_the_same_k_points": {"sizes_of_spin_moments_μB": {"Ti": {"from": 0.01, "to": 1.0}}}, "list_of_orders": [{"order": "the ground state's order (spins opposed in half of the Ti1–Ti1 pairs at 4.49 Å and half at 7.03 Å)", "energy_meV_per_magnetic_atom": -71}, {"order": "spins opposed in none of the Ti1–Ti1 pairs at 4.49 Å and all at 7.03 Å", "energy_meV_per_magnetic_atom": -12.0}, {"order": "parallel spins (0.5 μB on Ti)", "energy_meV_per_magnetic_atom": 0}, {"order": "spins opposed in all of the Ti1–Ti1 pairs at 4.49 Å and half at 7.03 Å (0.7 μB on Ti)", "energy_meV_per_magnetic_atom": 8.4}]}, "ground_state": {"method": "r²SCAN", "program": "dft", "energy_above_hull_meV_per_atom": 98}, "notes_on_the_results": {"notes": ["By their coarse meshes of k-points, the list's energies can be several meV off.", "Spins are opposed in half of the Ti1–Ti1 pairs at 4.52 Å and in all at 6.39 Å. The spins form alternating (101) layers, 4.2 Å apart.", "This is the lowest state found from five collinear starts. The list's distances and energies, per magnetic atom, are from rougher runs with fewer k-points, on the structure relaxed from parallel spins. With the two compared states relaxed and with the full k-points, this state lies 73 meV per magnetic atom below parallel spins. The list leaves out the state without moments, which lies at +13.3. The atoms that count as magnetic here are 1/5 of the Ti.", "In its magnetic order, a distortion strains the crystal by up to 0.3%, which is averaged out in the structure that is given."]}}